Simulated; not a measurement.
{"step": "Si• + NH₃ → Si–NH₂ + H", "site": "a dangling bond on Si, backed by three Si (a centre of the Pb family)", "place": "0.9 Å into the Si from interface 1, Si(110) under SiO₂", "stack": "SiO₂ on Si(110)", "series": ["a molecule that passivates one dangling bond and frees an H atom (at H121, a dangling bond on Si, backed by three Si (a centre of the Pb family)) in a stack of SiO₂ on Si(110), by the molecule", "the step X• + NH₃ → X–NH₂ + H (X is the site's own atom), at the dangling bonds in a stack of SiO₂ on Si(110)", "X• + NH₃ → X–NH₂ + H (X is the site's own atom), at the dangling bond that H121 leaves in a stack of SiO₂ on Si(110), and in stacks of the same bonding, by the channel's share of Ge"], "model": "The clean cell has 231 atoms and is 10.9 × 11.5 Å in the plane. It repeats 19 Å of Si and 12 Å of amorphous SiO₂, with no vacuum. In the plane the Si has r²SCAN's lattice constant (a = 5.444 Å). The film is one small, fully bonded network of about 2.3 g/cm³, which stands in for the glass. The channel's atoms with one, two and three bonds to O number 10, 1 and 0 at interface 1, and 10, 0 and 0 at interface 2. The cell is one of 48 networks that were annealed by switching bonds under a model of springs, with six H atoms on chosen sorts of site. The learned potential PET-MAD relaxed the lowest, and r²SCAN chose among eight for a low energy, a clean gap, a small field in the channel and a usual density. The cell was aged until 47 anneals and pushes with PET-MAD proposed nothing that r²SCAN put 0.01 eV lower. r²SCAN then relaxed its atoms and its period. A real interface has many local structures, and this is only one.", "method": "Plane-wave PAW DFT in our DFT code, with waves that fade out about a cutoff of 510 eV and end at 561, the one k-point (¼, ¼, ¼) and 0.01 eV of Gaussian smearing. A model of springs sketched routes for this step, with its possible partners and the sides from which they meet. PET-MAD and another learned potential followed those, and proposed 7 routes. The meta-GGA r²SCAN took a single point at each one's top, and relaxed the ends of the lowest 5, with all atoms free in a fixed lattice. It ran a climbing-image nudged elastic band of five inner images on 2 of them, and the one with about the lowest top is given, with a preference for the named bonds and for low ends. The screened hybrid HSE06 then relaxed that route's ends and band again. The values in the double range-separated hybrid HISS and the long-range corrected hybrid LC-ωPBE are single points on HSE06's structures. The values in r²SCAN+rVV10 and the GGA RPBE are single points on r²SCAN's structures. The periodic images of each stage's fitted dipole are removed by this study's own model of layered dielectrics. Every functional's start, top and end were solved with a search for lower electronic states. This is one step at one site of one model, and another mechanism can be lower. The energies have no vibrations, tunnelling or temperature.", "known_errors": "Against 10 measured activation energies of H₂'s reaction with dangling bonds and of the H's loss, with zero-point terms, HSE06 was 0.35 eV off on average (16% of their size). That missed our marks, but beat predicting no change between like cases. The others' mean misses were: HISS 0.36 eV (17%), r²SCAN 0.39 eV (18%). At the Si and Ge of a channel, its barriers counted from H₂ in the gas were on average 0.33 eV too low (21%), and its energies to free an H atom 0.48 eV too high (18%). Some of the measured barriers count from H₂ dissolved in the oxide, which could move that first error by 0.1 eV (6%) either way. Those are all in Si, SiGe, SiC or SiO₂, and no other material's, passivant's or step's energy was checked. In 162 cases drawn at random, a wider search from another seed found a top over 0.1 eV lower in r²SCAN for 11, by up to 1.05 eV (65% of its barrier). In 124 cases, VASP's r²SCAN barrier on the same structures differed by 0.01 eV on average (0.9%). A site alone was relaxed once from the clean stack's structure, with no search for lower forms. ", "notes": ["In HSE06 and r²SCAN the step between the relaxed ends differs from its name, as Si110–N232 is bonded at both ends.", "In HSE06 and r²SCAN the H that is given off ends bonded to Si109, and not as a free atom.", "In r²SCAN another route's end, with the products placed otherwise, lies 0.21 eV under this one's, so the barrier from there is that much higher.", "In HSE06, HISS, LC-ωPBE, r²SCAN, r²SCAN+rVV10 and RPBE the start has an electron in the stack's own bands, or on atoms further from the site. Its energy then may depend on this thin cell, so no barrier or reaction energy uses it."], "conventions": "The reaction energy is the end's less the start's. Each is this route's own local minimum, with the reactants or the products side by side, and their lowest form can lie well under it. Atoms keep their numbers in the clean stack, but for added ones and the site's own H, which follow those, and z runs across the layers. Each near atom is given in one periodic image, so a bond may cross the cell's edge. An IAO charge is an atom's charge in our DFT code's intrinsic atomic orbitals.", "bonds_in_HSE06": {"broken": ["Si109–Si118", "N232–H235"], "formed": ["Si109–H235"]}, "reverse_barrier_eV": {"HSE06": 0.28, "HISS": 0.46, "LC-ωPBE": 0.53, "r²SCAN": 0.27, "r²SCAN+rVV10": 0.26, "RPBE": 0.15}, "eV over the neutral dangling bond alone and NH₃ in the gas": {"top": {"HSE06": 0.95, "HISS": 1.07, "LC-ωPBE": 1.13, "r²SCAN": 0.66, "r²SCAN+rVV10": 0.41, "RPBE": 1.26}, "end": {"HSE06": 0.67, "HISS": 0.62, "LC-ωPBE": 0.61, "r²SCAN": 0.39, "r²SCAN+rVV10": 0.15, "RPBE": 1.11}}, "paths": {"HSE06": {"distance_along_it_angstrom": [0.0, 0.6, 1.32, 2.01, 2.7, 3.16, 3.81], "uncorrected_energy_eV": [0.0, 0.06, 0.38, 1.44, 1.27, 1.2, 1.15], "lengths_angstrom": {"Si109–Si118": [2.34, 2.33, 2.3, 2.4, 2.47, 2.63, 2.89], "Si109–H235": [2.89, 2.71, 2.46, 1.74, 1.53, 1.5, 1.49], "Si110–N232": [1.89, 1.89, 1.91, 1.77, 1.71, 1.71, 1.72], "N232–H235": [1.03, 1.03, 1.02, 1.64, 2.26, 2.33, 2.33]}}, "r²SCAN": {"distance_along_it_angstrom": [0.0, 0.25, 1.28, 1.95, 2.59, 3.15, 3.76], "uncorrected_energy_eV": [0.0, 0.01, 0.34, 1.27, 1.11, 1.03, 1.0], "lengths_angstrom": {"Si109–Si118": [2.34, 2.33, 2.3, 2.4, 2.46, 2.57, 2.84], "Si109–H235": [2.88, 2.83, 2.48, 1.76, 1.54, 1.51, 1.49], "Si110–N232": [1.89, 1.89, 1.91, 1.79, 1.72, 1.72, 1.72], "N232–H235": [1.03, 1.03, 1.03, 1.58, 2.2, 2.35, 2.34]}}}, "hydrogen's_vibrations_in_r²SCAN": {"moving_atoms_with_all_others_held": ["H235"], "harmonic_modes_per_cm": {"start": [1114, 1281, 3135], "top": ["580i", 723, 1108], "end": [635, 885, 2159]}, "zero_point_energy_to_add_eV": {"barrier": {"H": -0.229, "D": -0.162}, "reverse_barrier": {"H": -0.114, "D": -0.081}, "reaction_energy": {"H": -0.115, "D": -0.081}}}, "rates": {"about": "Estimates as (kT/h) exp(−barrier/kT), with any zero-point term above, and with no entropy or tunnelling. They are for atoms that already lie as at that end, so the supply of a reactant isn't in them. A barrier under 0.15 eV has none, nor has a path with no top between its ends, or an end that is held or that lies over a dip. The isotope ratio is from the harmonic partition functions of the modes above. An error of 0.1 eV is a factor of 18 at 125 °C, and of 6 at 400 °C.", "reverse at 125 °C": {"log10_per_second": {"HSE06": 10.8, "HISS": 8.5, "LC-ωPBE": 7.7, "r²SCAN": 10.9}, "spread_in_decades": 3.2, "rate_over_that_with_D_for_every_moving_H": 2.8}, "reverse at 400 °C": {"log10_per_second": {"HSE06": 11.9, "HISS": 10.6, "LC-ωPBE": 10.0, "r²SCAN": 12.0}, "spread_in_decades": 2.0, "rate_over_that_with_D_for_every_moving_H": 1.9}}, "electrons_in_HSE06": {"gap of Si, eV": 1.13, "start": {"iao_charges": {"N232": -0.69, "H233": 0.33, "H234": 0.35, "H235": 0.33, "Si110": 0.26}, "hirshfeld_spins": {"Si100": 0.02, "Si79": 0.02, "Si83": 0.02, "Si90": 0.02}}, "top": {"iao_charges": {"N232": -0.79, "H233": 0.31, "H234": 0.32, "H235": 0.02, "Si110": 0.35}, "hirshfeld_spins": {"H235": 0.17, "N232": 0.16, "Si109": 0.15, "Si100": 0.1}, "localised orbitals over the valence edge of Si": [{"eV": 0.22, "spin": "up", "filling": 1.0, "largest_shares": {"H235": 0.16, "Si100": 0.09, "N232": 0.09, "Si109": 0.09}}, {"eV": 1.4, "spin": "down", "filling": 0.0, "largest_shares": {"H235": 0.17, "N232": 0.09, "Si100": 0.08, "Si109": 0.08}}]}, "end": {"iao_charges": {"N232": -0.92, "H233": 0.3, "H234": 0.32, "H235": -0.15, "Si110": 0.42}, "hirshfeld_spins": {"Si118": 0.38, "Si109": 0.1, "Si107": 0.06}}}, "ends_in_HSE06": {"start": [{"atom": "N232", "bonds_angstrom": {"H234": 1.022, "H235": 1.028, "H233": 1.029, "Si110": 1.887}, "bond_angles_degrees": [103.9, 105.9, 107.3, 111.2, 112.4, 115.3]}, {"atom": "H233", "bonds_angstrom": {"N232": 1.029}}, {"atom": "H234", "bonds_angstrom": {"N232": 1.022}}, {"atom": "H235", "bonds_angstrom": {"N232": 1.028}}, {"atom": "Si110", "bonds_angstrom": {"N232": 1.887, "Si120": 2.346, "Si111": 2.351, "Si99": 2.351}, "bond_angles_degrees": [102.8, 106.6, 108.9, 111.6, 112.3, 113.8]}], "end": [{"atom": "N232", "bonds_angstrom": {"H233": 1.005, "H234": 1.007, "Si110": 1.716}, "bond_angles_degrees": [111.3, 118.7, 122.9]}, {"atom": "H233", "bonds_angstrom": {"N232": 1.005}}, {"atom": "H234", "bonds_angstrom": {"N232": 1.007}}, {"atom": "H235", "bonds_angstrom": {"Si109": 1.488}}, {"atom": "Si110", "bonds_angstrom": {"N232": 1.716, "Si111": 2.333, "Si120": 2.344, "Si99": 2.387}, "bond_angles_degrees": [101.3, 107.3, 107.6, 110.9, 113.5, 116.2]}]}, "near_atoms_in_HSE06_angstrom": {"start": {"H235": [0.81, 0.02, 0.77], "N232": [1.46, 0.81, 0.86], "Si109": [-1.58, -1.05, -0.45], "H233": [0.86, 1.63, 0.89], "H234": [1.9, 0.71, 1.78], "O197": [-0.61, -1.23, 0.9], "Si100": [-0.21, -1.03, -2.38], "Si110": [2.67, 0.86, -0.6], "Si99": [1.23, 0.85, -2.46], "Si112": [-2.77, 1.03, -0.54], "O186": [-0.43, 3.01, 0.82], "Si154": [0.22, -2.23, 1.89], "O227": [1.6, -2.59, 1.1], "Si119": [-1.34, 2.89, -0.61], "O222": [0.41, -1.38, 3.25], "Si111": [3.94, -1.11, -0.48], "Si118": [-3.01, -2.89, -0.51], "O223": [1.5, 0.82, 3.86], "Si157": [0.39, 4.07, 1.76], "O182": [0.97, 3.23, 3.0], "Si156": [0.52, -0.33, 4.48], "Si120": [3.94, 2.82, -0.46], "O226": [1.59, 4.67, 0.88], "Si136": [1.8, 2.4, 4.09], "O170": [4.87, -1.15, 0.88], "O179": [4.84, 2.79, 0.93], "O229": [3.39, 2.64, 3.91]}, "top, those over 0.1 Å from the start": {"H235": [0.0, 0.0, 0.0], "N232": [1.32, 0.67, 0.71], "Si109": [-1.42, -0.96, -0.29], "H233": [0.77, 1.5, 0.93], "H234": [1.56, 0.2, 1.58], "O197": [-0.97, -1.68, 1.15], "Si110": [2.57, 0.83, -0.53], "Si154": [0.21, -2.36, 2.0], "O222": [0.43, -1.45, 3.31], "Si118": [-2.95, -2.8, -0.53]}, "end, those over 0.1 Å from the start": {"H235": [-0.25, 0.44, 0.12], "N232": [1.86, 0.65, 1.07], "Si109": [-1.21, -0.63, -0.26], "H233": [1.07, 1.22, 1.35], "H234": [2.4, 0.37, 1.87], "O197": [-0.95, -1.72, 0.96], "Si110": [2.66, 0.83, -0.44], "Si112": [-2.89, 1.02, -0.57], "O186": [-0.54, 2.94, 0.81], "Si154": [0.2, -2.33, 1.93], "O223": [1.51, 0.76, 3.97], "Si157": [0.33, 3.95, 1.73], "O182": [0.92, 3.13, 2.99], "O226": [1.51, 4.59, 0.86]}}, "other_routes_in_r²SCAN": ["Its top lies 0.31 eV over the given one's."], "run_times": ["r²SCAN relaxation in our DFT code (231 atoms): 48 s on 16 vCPUs (AMD EPYC).", "r²SCAN single point with a search for lower states in our DFT code, 2 runs (230 to 231 atoms): 91 to 181 s each on 16 vCPUs (AMD EPYC, Intel Xeon).", "sketches of the reaction's routes from a model of springs: 3 s on 2 vCPUs (Intel Xeon).", "searches for saddles and their ends with a learned potential, and not DFT (234 atoms): 107 s on one shared H100.", "r²SCAN single point in our DFT code, 7 runs (234 atoms): 55 to 204 s each on 16 vCPUs (AMD EPYC, Intel Xeon).", "r²SCAN relaxation of a reaction's end in our DFT code, 13 runs (230 to 234 atoms): 91 to 1,367 s each on 16 vCPUs (AMD EPYC, AMD EPYC 9755, Intel Xeon).", "search of the reaction's routes with the learned potential PET-MAD (234 atoms): 928 s on 16 vCPUs (AMD EPYC).", "r²SCAN elastic band in our DFT code, 2 runs (234 atoms): 3,724 to 7,225 s each on 16 vCPUs (AMD EPYC 9755, Intel Xeon).", "r²SCAN single point with a search for lower states in our DFT code, 3 runs (234 atoms): 12 to 14 s each on one H100.", "HSE06 relaxation in our DFT code (231 atoms): 241 s on 16 vCPUs (AMD EPYC).", "HSE06 single point with a search for lower states in our DFT code, 4 runs (231 to 234 atoms): 32 to 37 s each on one H100.", "HSE06 relaxation of a reaction's end in our DFT code, 2 runs (234 atoms): 19 to 20 s each on one H100.", "HSE06 elastic band in our DFT code (234 atoms): 247 s on one H100.", "HSE06 relaxation of a reaction's end in our DFT code (230 atoms): 21 s on one H200.", "HSE06 single point with a search for lower states in our DFT code (230 atoms): 27 s on one H200.", "HISS single point with a search for lower states in our DFT code, 4 runs (231 to 234 atoms): 44 to 59 s each on one H100.", "HISS single point with a search for lower states in our DFT code (230 atoms): 49 s on one H200.", "RPBE single point with a search for lower states in our DFT code, 3 runs (234 atoms): 11 to 12 s each on one H100.", "RPBE single point with a search for lower states in our DFT code, 2 runs (230 to 231 atoms): 56 to 110 s each on 16 vCPUs (AMD EPYC, Intel Xeon).", "r²SCAN+rVV10 single point with a search for lower states in our DFT code, 3 runs (234 atoms): 13 to 14 s each on one H100.", "r²SCAN+rVV10 single point with a search for lower states in our DFT code, 2 runs (230 to 231 atoms): 77 to 193 s each on 16 vCPUs (AMD EPYC, Intel Xeon).", "LC-ωPBE single point with a search for lower states in our DFT code, 4 runs (231 to 234 atoms): 69 to 97 s each on one H100.", "LC-ωPBE single point with a search for lower states in our DFT code (230 atoms): 70 s on one H200.", "r²SCAN displacements of hydrogen in our DFT code, 3 runs (234 atoms): 440 to 709 s each on 16 vCPUs (AMD EPYC 9755, Intel Xeon Platinum 8259CL)."]}